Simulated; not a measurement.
{"formula": "TaS2Br", "space_group": "Cmcm", "property": "Bader charges", "method": {"name": "r²SCAN+rVV10, with Bader's analysis of the density", "program": "our DFT code", "known_error": "In our tests on over 100 crystals, our DFT code's and VASP's mean charges of an element differed by 0.01 e in the median, and by about 0.3 e at most, in perchlorates, where our DFT code's match a calculation with all the electrons."}, "notes": ["A Bader charge is not an oxidation state: in a salt it's usually smaller, and in an alloy it also counts how the atoms share the space.", "Our own script averages the atoms' charges, and gives any maximum of the density on a bond between two like atoms of a non-metal or metalloid to those atoms.", "The values leave out spin–orbit coupling."], "caution": "The crystal's structure or ground state is in some doubt; see the notes after the results.", "structure": {"cell": {"a": 3.415, "b": 12.758, "c": 7.625}, "sites": [["Ta", "4c", 0, 0.2391, 0.25], ["S", "8f", 0, 0.1659, 0.5715], ["Br", "4c", 0, 0.5759, 0.25]], "relaxed_in": "r²SCAN+rVV10", "starting_structure": "a calculated one from the Alexandria database"}, "values": {"mean_charges_e": {"Ta": 2.11, "S": -0.81, "Br": -0.49}, "mean_basin_volumes_Å3": {"Ta": 11.7, "S": 21.7, "Br": 28.0}}, "ground_state": {"method": "r²SCAN+rVV10", "program": "our DFT code", "energy_above_hull_meV_per_atom": 20, "magnetic_order": "none"}, "notes_on_the_results": {"notes": ["The remaining notes are on the crystal's structure and ground state.", "At its size, the gap in r²SCAN+rVV10 is typically 20 to 40% too narrow, by our tests, and can be under half the real one."]}, "run_times": {"this_property": ["Our DFT code, r²SCAN+rVV10 single point with Bader charges (8 atoms, 270 k-points): 27 s on 4 vCPUs (Intel Xeon)."]}}